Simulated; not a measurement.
{"formula": "La3Cu3Bi4", "space_group": "I-43d", "property": "point defect", "of": {"defect": "La on Cu's site"}, "method": {"name": "r²SCAN+rVV10 supercell at one k-point, searched from several starting structures in PBEsol, corrected for its size, and set against HSE06's band edges", "program": "VASP 6.6.1, with our DFT code for the band edges and the permittivity, and pydefect 0.10.1 for the correction", "known_error": "This sort of defect wasn't checked systematically, but donors' levels deeper than 0.1 eV were 0.4 eV from measured ones on average, and anion vacancies' 0.6 eV; formation energies were 0.5 eV off for Schottky and Frenkel pairs, nearly all in halides, and a like calculation of neutral oxygen vacancies was 0.8 eV off."}, "notes": ["Charges from +2 to −2 were calculated, in a supercell of 60 atoms whose images lie 10.0 Å apart. There, at one mean-value k-point, away from Γ, VASP relaxed 20 defect structures with PBEsol, and then, with r²SCAN+rVV10, the best at each charge that the defect held. A relaxation stops, often at its first step in the second functional, once it is predicted to gain under 4 meV more in the first or 8 meV in the second, and that gain is counted. One that runs out of steps may have up to 50 meV left. The size correction (after Kumagai and Oba) uses a static permittivity of 28, from our DFT code's perturbation theory with r²SCAN. That functional gives this crystal a direct gap of only 0.49 eV, so the permittivity is a rough one, from a coarse k-mesh that avoids the points of high symmetry.", "Each charge's spin was chosen at a k-point that splits degenerate levels, and in PBEsol unless another came close there, so a higher one may be the true one. Only the nearest neighbours are listed, so longer bonds may be left out.", "The remaining notes are on the crystal's structure and ground state.", "The ground state's band edges weren't searched for again with spin–orbit coupling, so its gap with that may be too wide. The ground state's two gaps alone don't show whether spin–orbit coupling has inverted the bands.", "With spin–orbit coupling a gap in r²SCAN+rVV10 is usually too narrow, unless the bands are inverted, so it needn't be nearer the real one than the gap without."], "caution": "Some of these results are doubtful; see the notes after them.", "values": {"host_band_gap_eV": 0.54, "stable_charges": [2, 1], "further_charges_may_be_stable": true, "transition_levels": [{"charges": "+2/+1", "above_valence_band_eV": null, "below_conduction_band_eV": null}], "formation_energy_with_fermi_level_at_valence_band_top_eV": {"+2": 4.64, "+1": null}, "formation_energy_with_fermi_level_in_mid_gap_eV": 5.17, "growth_for_these_energies": {"favours_the_defect": "most", "chemical_potentials_from_elements_at_0_K_eV": {"La": -2.56, "Cu": 0.0}, "in_equilibrium_with": ["the phases into which the crystal would decompose, in its place", "elemental Cu", "solid LaBi₂ from our own calculations", "solid LaBi from the Materials Project"]}, "unpaired_electrons": {"+2": 0, "+1": 1}}, "structure": {"cell": {"a": 10.024}, "sites": [["La", "12a", 0.375, 0, 0.25], ["Cu", "12b", 0.875, 0, 0.25], ["Bi", "16c", 0.0805, 0.0805, 0.0805]], "relaxed_in": "r²SCAN+rVV10", "starting_structure": "a calculated one from the Materials Project"}, "ground_state": {"method": "r²SCAN+rVV10", "program": "our DFT code", "energy_above_hull_meV_per_atom": 8, "magnetic_order": "none"}, "notes_on_the_results": {"notes": ["Aligned by the mean electrostatic potential, HSE06's valence-band top lies 0.10 eV below r²SCAN+rVV10's, and its conduction-band bottom level with r²SCAN+rVV10's, whose gap is 0.43 eV with the supercell's settings. These values leave out spin–orbit coupling, which narrows the ground state's gap by 0.21 eV. Unless it is said below, a deep level stays put while those edges move, so its depth changes by that edge's shift.", "It isn't known whether the defect can turn negative.", "At a charge of +2, it has 4 Bi at 3.01 to 3.04 Å and 4 La at 3.26 to 3.30 Å, where Cu had 4 Bi at 2.79 Å and 4 La at 3.07 Å. At a charge of +1, with one unpaired electron and 30% of the atoms' spin on one La, it has 4 Bi at 3.03 to 3.07 Å and 4 La at 3.18 to 3.23 Å, where Cu had 4 Bi at 2.79 Å and 4 La at 3.07 Å. At a charge of 0, it has 4 Bi at 3.04 to 3.07 Å and 4 La at 3.11 to 3.16 Å, where Cu had 4 Bi at 2.79 Å and 4 La at 3.07 Å.", "These energies put the crystal 8 meV per atom above its competing phases of other formulas, which is within the functional's error, so it is taken as level with them, which narrows the chemical potentials' range or fixes them.", "The following capture's numbers are only for information, and aren't settled, since the energy of one of its two charges isn't. At a charge of +1 the defect can capture a hole from the valence-band top, which frees 0.35 eV. The atoms then move, by 2.3 amu^½ Å in mass-weighted distance, and give 0.08 eV to phonons, so the emission peaks at 0.27 eV. They relax too little within the cell for the phonons' energy to be told from noise, but by a classical estimate the band is 0.15 eV wide at half its height at 300 K. As it came, that energy is 13 meV, for a Huang–Rhys factor of 6.6, which is only for information. The two states' parabolas cross 0.21 eV up, which is the classical barrier to capture without light. Any error in HSE06's gap passes into these energies.", "Where La has a partly filled d or f shell, its levels are less sure, since r²SCAN misplaces such a shell. The spin isn't settled, since with two unpaired electrons the charge of 0 lies only about 0.11 eV higher than with none. Much of the conduction-band bottom lies on La, whose 4f levels r²SCAN+rVV10 misplaces, so the defect's levels are less sure than usual.", "At a charge of +1 the electron settles on La, whose empty 4f levels r²SCAN puts too low, so that charge's energy and levels aren't settled. Whether a charge more negative than +1 is stable isn't known, since that turns on an energy that this method can't give.", "These numbers aren't settled, and are only for information. With the Fermi level at the valence-band top, the formation energy came out at 4.99 eV at a charge of +1, 5.47 eV at 0, 6.19 eV at −1 and 7.08 eV at −2. Counted from the valence-band top, the runs put the level (+2/+1) at 0.35 eV and the level (+1/0) at 0.48 eV.", "The remaining notes are on the crystal's structure and ground state.", "In r²SCAN+rVV10, a gap as narrow as this crystal's is often half the real one, or less."]}, "run_times": {"this_property": ["Our DFT code, r²SCAN single point, 2 runs (20 atoms): 20 s (3×3×3 k-mesh) and 39 s (5×5×5 k-mesh) on 4 vCPUs (AMD EPYC).", "Our DFT code, r²SCAN single point with band energies (20 atoms, 4×4×4 k-mesh, bands at 20 k-points): 22 s on 16 vCPUs (AMD EPYC).", "Our DFT code, r²SCAN single point with band energies, 2 runs (20 atoms): 52 s (4×4×4 k-mesh, bands at 9 k-points) and 57 s (32 k-points, bands at 4 k-points) on 4 vCPUs.", "Our DFT code, HSE06 single point with band energies (20 atoms, 3×3×3 k-mesh, bands at 1 k-point): 3.3 min on 16 vCPUs (AMD EPYC).", "Our DFT code, r²SCAN DFPT permittivity and Born charges with their ground state (20 atoms, 3×3×3 k-mesh): 76 s on one H100 GPU.", "Our DFT code, r²SCAN DFPT Γ-point phonons with their ground state (20 atoms, 3×3×3 k-mesh): 2.3 min on one H100 GPU.", "pydefect, finite-size charge corrections, 22 runs: 2 to 4 s each on 4 vCPUs, summing to 48 s.", "Its runs, timed or not, include those on the perfect crystal, and any on an element, but not those behind its hull of competing phases."]}}